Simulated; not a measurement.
{"material": "I4₁/amd YSi₂(001) on Cmcm ZrSi₂(010)", "family": "joints between two conductors", "design": {"substrate": "ZrSi2", "film": "YSi2", "fit": 1}, "method": "One abrupt interface between two stoichiometric slabs in vacuum, at 0 K, with the film strained to the substrate. Indices are on the axes of each space group's standard setting. Each crystal was relaxed beforehand in r²SCAN+rVV10 in VASP. The learned potential PET-MAD ranked its faces and endings, and with D3 chose the arrangement, and but for magnetic metals and some other magnets set the film's thinning and inner displacements and each slab's far face, which DFT holds as they are. r²SCAN+rVV10 in our DFT code (PAW, 480 eV, dipole correction) relaxed up to 6 Å on each side of the interface, and the same atoms of each slab alone, for up to three pairs of endings. The values are those of the pair with the highest work of separation less the cost of its two cuts, which is the potential's. That pair's bare substrate is then looked up in a table, made once beforehand, of the slabs that this library's calculations relaxed for the same cut of that face. The lowest in the same cell and on the same k-mesh is taken, unless one on another mesh, or in a smaller cell that tiles this one, is clearly lower. Any with more paired anions is passed over. The table's slab is run as it stands, in this cell and on this k-mesh, and here it's 0.16 J/m² lower than the search's own. So the work of separation, the substrate's bare levels and the contact potential are that slab's. The bare film is the search's own, and may not be its lowest.", "check_against_measurements": {"summary": "The works were compared with published values for 30 pairs. The 6 pairs of solid elements, whose values rest on estimated surface energies, were 0.27 J/m² off (root mean square), but the 24 of a metal on a carbide, nitride or boride, mostly measured as liquid drops and then raised by 28% (the median by which the solid metals' calculated surface energies exceed their liquids' measured surface tensions), were 1.3 J/m² too high on average, and their differences hardly beat predicting none (1.15 against 1.26 J/m²). The work functions of 41 faces, nearly all of elements, were 0.31 eV off, and 0.11 eV too low on average. Works between other compounds, and the distance, are unchecked. About a fifth of the library was added after this comparison: most of its magnets, ordered alloys and semimetals, every crystal of over 24 atoms, and those with Pr, Nd or a noble gas.", "properties": {"work of separation": {"bar": "missed, with an error in a change of 1.18 J/m², against a bar of 0.45 and 1.44 for predicting no change", "least_change_taken_as_resolved": "1.45 J/m²"}, "contact potential": {"bar": "missed, with an error in a change of 0.41 eV, against a bar of 0.30 and 0.82 for predicting no change", "least_change_taken_as_resolved": "0.45 eV"}}}, "warnings": ["Nothing tests how far the two crystals would react in time, or whether this interface could be grown. Other faces, endings or oxygen contents can give very different values."], "caution": "Some of these results are doubtful; see the notes after them.", "substrate": {"formula": "ZrSi2", "space_group": "Cmcm", "lattice_lengths_A": [3.682, 14.811, 3.664], "face": "(010)", "cells_in_the_ending": 1, "outer_planes_before_relaxing": "Zr, Si at 0.8 Å, Si at 2.3 Å", "on_the_relaxed_bare_face": "each element's outermost atom lies at a depth of 0.0 Å for Si and 0.7 Å for Zr", "bare_work_function_eV": 4.01}, "film": {"formula": "YSi2", "space_group": "I4_1/amd", "lattice_lengths_A": [3.953, 3.953, 14.593], "face": "(001)", "cells_in_the_ending": 1, "outer_planes_before_relaxing": "Si, Y at 1.2 Å, Si at 2.4 Å", "on_the_relaxed_bare_face": "each element's outermost atom lies at a depth of 0.0 Å for Si and 1.1 Å for Y", "note": "The lattice lengths are the unstrained crystal's, and the bare levels the strained film's.", "bare_work_function_eV": 4.52}, "fit": "8 cells of YSi₂(001) on 9 of ZrSi₂(010), with [110] along [001], in 121.4 Å² and 204 atoms; the film is strained by −1.2% and −1.7% in the plane and +2.1% along its normal", "values": {"work_of_separation_J_per_m2": 2.73, "shortest_distance_across_A": 2.3, "contact_potential_eV": 0.51}, "standard_errors": {}, "definitions": {"work_of_separation_J_per_m2": "The energy to part the interface into two relaxed slabs, with the film still strained.", "shortest_distance_across_A": "The shortest distance between an atom of the substrate and one of the film.", "contact_potential_eV": "The film's work function less the substrate's, on the bare faces that join."}, "search": ["the learned potential PET-MAD, with D3's dispersion, relaxed 30 placings of 3 pairs of endings, and has a work of separation of 2.92 J/m² for this one, against its own bare slabs", "ZrSi₂ ends, before relaxing and in one cell of its face, in Zr, Si at 0.8 Å, Si at 2.3 Å", "YSi₂ ends, before relaxing and in one cell of its face, in Si, Y at 1.2 Å, Si at 2.4 Å"], "other_endings": ["with ZrSi₂ ending in Si, Zr at 0.8 Å, Si₂ at 2.9 Å, the search's own cells rank 0.38 J/m² behind in the same DFT, and that pair was taken no further", "with ZrSi₂ ending in Si₂, Zr at 2.1 Å, Si at 2.9 Å, the search's own cells rank 0.66 J/m² behind in the same DFT, and that pair was taken no further"], "bonding": "shortest distance across 2.30 Å (Si–Si, the film's atom first); contacts within 1.17 times their covalent radii and 0.7 Å of both atoms' shortest: Si–Si 2.5 per nm² at 2.30–2.44 Å, Si–Zr 15.6 per nm² at 2.59–3.11 Å, Y–Si 1.6 per nm² at 3.47–3.49 Å, Y–Zr 1.6 per nm² at 3.48–3.49 Å", "structure": {"cell_A": [[10.991, 0.0, 0.0], [0.0, 11.046, 0.0], [0.0, 0.0, 40.96]], "symbols": "Si Si Zr Si Si Zr Si Si Zr Si Si Zr Si Si Zr Si Si Zr Si Si Zr Si Si Zr Si Si Zr Si Si Zr Si Si Zr Si Si Zr Si Si Zr Si Si Zr Si Si Zr Si Si Zr Si Si Zr Si Si Zr Si Si Zr Si Si Zr Si Si Zr Si Si Zr Si Si Zr Si Si Zr Si Si Zr Si Si Zr Si Si Zr Si Si Zr Si Si Zr Si Si Zr Si Si Zr Si Si Zr Si Si Zr Si Si Zr Si Si Zr Si Si Zr Si Y Si Si Y Si Si Y Si Si Y Si Si Y Si Si Y Si Si Y Si Si Y Si Si Y Si Si Y Si Si Y Si Si Y Si Si Y Si Si Y Si Si Y Si Si Y Si Si Y Si Si Y Si Si Y Si Si Y Si Si Y Si Si Y Si Si Y Si Si Y Si Si Y Si Si Y Si Si Y Si Si Y Si Si Y Si Si Y Si Si Y Si Si Y Si", "substrate_atoms": 108, "positions_from_the_learned_potential_A": [[0.91, 1.84, 6.6], [2.75, 0.0, 6.6], [2.75, 1.84, 8.78], [0.91, 11.04, 9.52], [2.75, 3.68, 11.08], [0.92, 1.84, 11.87], [0.92, 3.68, 14.01], [2.75, 1.84, 14.01], [2.76, 11.03, 16.16], [0.98, 1.84, 16.9], [2.74, 1.84, 18.65], [0.86, 3.63, 19.12], [0.91, 5.52, 6.6], [2.75, 3.68, 6.6], [2.75, 5.52, 8.78], [0.91, 3.68, 9.52], [2.75, 7.36, 11.08], [0.92, 5.52, 11.87], [0.92, 7.36, 14.01], [2.75, 5.52, 14.01], [2.77, 3.7, 16.15], [0.85, 5.53, 16.96], [2.75, 5.53, 18.3], [0.93, 7.41, 19.3], [0.91, 9.2, 6.6], [2.75, 7.36, 6.6], [2.75, 9.2, 8.78], [0.91, 7.36, 9.52], [2.75, 11.05, 11.08], [0.92, 9.21, 11.87], [0.92, 11.05, 14.01], [2.75, 9.21, 14.01], [2.73, 7.37, 16.15], [0.89, 9.2, 17.0], [2.75, 9.21, 18.48], [0.84, 0.05, 19.11], [4.57, 1.84, 6.6], [6.41, 0.0, 6.6], [6.41, 1.84, 8.78], [4.58, 11.04, 9.52], [6.41, 3.68, 11.08], [4.58, 1.84, 11.87], [4.58, 3.68, 14.01], [6.41, 1.84, 14.01], [6.38, 11.04, 16.14], [4.57, 1.84, 17.07], [6.42, 1.83, 18.61], [4.62, 3.7, 19.31], [4.57, 5.52, 6.6], [6.41, 3.68, 6.6], [6.41, 5.52, 8.78], [4.58, 3.68, 9.52], [6.41, 7.36, 11.08], [4.58, 5.52, 11.87], [4.58, 7.36, 14.01], [6.41, 5.52, 14.01], [6.4, 3.69, 16.16], [4.62, 5.56, 16.94], [6.42, 5.53, 18.5], [4.66, 7.44, 19.27], [4.57, 9.2, 6.6], [6.41, 7.36, 6.6], [6.41, 9.2, 8.78], [4.58, 7.36, 9.52], [6.41, 11.05, 11.08], [4.58, 9.21, 11.87], [4.58, 11.05, 14.01], [6.41, 9.21, 14.01], [6.44, 7.37, 16.15], [4.56, 9.19, 16.94], [6.42, 9.22, 18.36], [4.59, 11.01, 19.32], [8.24, 1.84, 6.6], [10.08, 0.0, 6.6], [10.07, 1.84, 8.78], [8.24, 11.04, 9.52], [10.07, 3.68, 11.08], [8.24, 1.84, 11.87], [8.24, 3.68, 14.01], [10.07, 1.84, 14.01], [10.08, 11.04, 16.11], [8.18, 1.83, 16.88], [10.07, 1.83, 18.23], [8.3, 3.6, 19.11], [8.24, 5.52, 6.6], [10.08, 3.68, 6.6], [10.07, 5.52, 8.78], [8.24, 3.68, 9.52], [10.07, 7.36, 11.08], [8.24, 5.52, 11.87], [8.24, 7.36, 14.01], [10.07, 5.52, 14.01], [10.07, 3.68, 16.12], [8.27, 5.53, 17.01], [10.08, 5.54, 18.64], [8.21, 7.38, 19.31], [8.24, 9.2, 6.6], [10.08, 7.36, 6.6], [10.07, 9.2, 8.78], [8.24, 7.36, 9.52], [10.07, 11.05, 11.08], [8.24, 9.21, 11.87], [8.24, 11.05, 14.01], [10.07, 9.21, 14.01], [10.07, 7.36, 16.15], [8.28, 9.2, 16.95], [10.06, 9.21, 18.6], [8.27, 0.03, 19.07], [8.52, 0.26, 34.36], [0.28, 0.26, 33.24], [8.53, 0.26, 32.06], [9.89, 9.92, 30.78], [9.89, 1.64, 29.58], [9.89, 9.92, 28.45], [0.27, 0.26, 27.15], [8.55, 0.29, 26.06], [0.22, 0.25, 24.71], [9.87, 1.61, 23.31], [9.96, 9.95, 21.9], [10.0, 7.12, 21.31], [3.02, 0.26, 34.36], [5.77, 0.26, 33.24], [3.03, 0.26, 32.06], [4.4, 9.92, 30.78], [4.4, 1.64, 29.58], [4.4, 9.92, 28.45], [5.77, 0.26, 27.15], [3.02, 0.23, 25.99], [5.93, 0.25, 24.78], [4.48, 1.62, 23.6], [4.46, 9.95, 22.6], [3.02, 5.79, 20.56], [5.77, 8.55, 34.36], [8.52, 8.55, 33.24], [5.78, 8.55, 32.06], [7.14, 7.16, 30.78], [7.15, 9.92, 29.58], [7.15, 7.16, 28.45], [8.52, 8.54, 27.15], [5.78, 8.55, 25.99], [8.51, 8.7, 24.78], [7.29, 10.06, 23.28], [7.16, 7.23, 22.59], [6.79, 4.88, 20.94], [8.52, 5.79, 34.36], [0.28, 5.79, 33.24], [8.53, 5.79, 32.06], [9.89, 4.4, 30.78], [9.89, 7.16, 29.58], [9.89, 4.4, 28.45], [0.27, 5.78, 27.15], [8.49, 5.78, 25.99], [0.18, 5.78, 24.84], [9.87, 7.24, 23.61], [9.79, 4.41, 22.26], [9.98, 1.73, 20.65], [0.28, 8.55, 34.36], [3.03, 8.55, 33.24], [0.28, 8.55, 32.06], [1.65, 7.16, 30.78], [1.65, 9.92, 29.58], [1.65, 7.16, 28.45], [3.02, 8.54, 27.15], [0.27, 8.57, 26.01], [3.01, 8.56, 24.81], [1.61, 9.9, 23.42], [1.63, 7.12, 22.64], [1.58, 4.31, 21.52], [3.02, 5.79, 34.36], [5.77, 5.79, 33.24], [3.03, 5.79, 32.06], [4.4, 4.4, 30.78], [4.4, 7.16, 29.58], [4.4, 4.4, 28.45], [5.77, 5.78, 27.15], [3.02, 5.78, 26.0], [5.78, 5.77, 24.81], [4.4, 7.17, 23.5], [4.35, 4.38, 22.65], [4.36, 1.77, 21.31], [5.77, 3.02, 34.36], [8.52, 3.02, 33.24], [5.78, 3.02, 32.06], [7.14, 1.64, 30.78], [7.15, 4.4, 29.58], [7.15, 1.64, 28.45], [8.52, 3.02, 27.15], [5.79, 3.02, 26.01], [8.51, 2.96, 24.71], [7.13, 4.37, 23.43], [7.17, 1.71, 21.92], [6.68, 9.47, 20.73], [0.28, 3.02, 34.36], [3.03, 3.02, 33.24], [0.28, 3.02, 32.06], [1.65, 1.64, 30.78], [1.65, 4.4, 29.58], [1.65, 1.64, 28.45], [3.02, 3.02, 27.15], [0.23, 2.98, 26.0], [3.02, 2.92, 24.85], [1.56, 4.31, 23.74], [1.66, 1.53, 22.26], [2.14, 9.57, 20.92]], "relaxed_positions_A": [[0.91, 1.84, 6.6], [2.75, 0.0, 6.6], [2.75, 1.84, 8.78], [0.91, 11.04, 9.52], [2.75, 3.68, 11.08], [0.92, 1.84, 11.87], [0.92, 3.68, 14.01], [2.75, 1.84, 14.01], [2.76, 11.04, 16.16], [0.99, 1.85, 16.92], [2.77, 1.85, 18.68], [0.88, 3.64, 19.16], [0.91, 5.52, 6.6], [2.75, 3.68, 6.6], [2.75, 5.52, 8.78], [0.91, 3.68, 9.52], [2.75, 7.36, 11.08], [0.92, 5.52, 11.87], [0.92, 7.36, 14.01], [2.75, 5.52, 14.01], [2.76, 3.7, 16.13], [0.87, 5.53, 16.96], [2.76, 5.53, 18.29], [0.97, 7.41, 19.3], [0.91, 9.2, 6.6], [2.75, 7.36, 6.6], [2.75, 9.2, 8.78], [0.91, 7.36, 9.52], [2.75, 11.05, 11.08], [0.92, 9.21, 11.87], [0.92, 11.05, 14.01], [2.75, 9.21, 14.01], [2.75, 7.36, 16.13], [0.92, 9.2, 17.01], [2.77, 9.23, 18.55], [0.86, 0.06, 19.17], [4.57, 1.84, 6.6], [6.41, 0.0, 6.6], [6.41, 1.84, 8.78], [4.58, 11.04, 9.52], [6.41, 3.68, 11.08], [4.58, 1.84, 11.87], [4.58, 3.68, 14.01], [6.41, 1.84, 14.01], [6.4, 11.04, 16.14], [4.57, 1.85, 17.06], [6.43, 1.84, 18.58], [4.63, 3.72, 19.31], [4.57, 5.52, 6.6], [6.41, 3.68, 6.6], [6.41, 5.52, 8.78], [4.58, 3.68, 9.52], [6.41, 7.36, 11.08], [4.58, 5.52, 11.87], [4.58, 7.36, 14.01], [6.41, 5.52, 14.01], [6.41, 3.69, 16.15], [4.63, 5.55, 16.93], [6.43, 5.54, 18.56], [4.64, 7.42, 19.26], [4.57, 9.2, 6.6], [6.41, 7.36, 6.6], [6.41, 9.2, 8.78], [4.58, 7.36, 9.52], [6.41, 11.05, 11.08], [4.58, 9.21, 11.87], [4.58, 11.05, 14.01], [6.41, 9.21, 14.01], [6.43, 7.37, 16.14], [4.56, 9.19, 16.94], [6.42, 9.22, 18.39], [4.62, 11.02, 19.32], [8.24, 1.84, 6.6], [10.08, 0.0, 6.6], [10.07, 1.84, 8.78], [8.24, 11.04, 9.52], [10.07, 3.68, 11.08], [8.24, 1.84, 11.87], [8.24, 3.68, 14.01], [10.07, 1.84, 14.01], [10.09, 11.05, 16.13], [8.2, 1.84, 16.89], [10.08, 1.84, 18.28], [8.31, 3.61, 19.17], [8.24, 5.52, 6.6], [10.08, 3.68, 6.6], [10.07, 5.52, 8.78], [8.24, 3.68, 9.52], [10.07, 7.36, 11.08], [8.24, 5.52, 11.87], [8.24, 7.36, 14.01], [10.07, 5.52, 14.01], [10.07, 3.68, 16.12], [8.27, 5.53, 17.03], [10.09, 5.55, 18.67], [8.22, 7.43, 19.31], [8.24, 9.2, 6.6], [10.08, 7.36, 6.6], [10.07, 9.2, 8.78], [8.24, 7.36, 9.52], [10.07, 11.05, 11.08], [8.24, 9.21, 11.87], [8.24, 11.05, 14.01], [10.07, 9.21, 14.01], [10.07, 7.37, 16.16], [8.28, 9.21, 16.94], [10.07, 9.22, 18.57], [8.27, 0.03, 19.12], [8.48, 0.22, 34.46], [0.24, 0.22, 33.34], [8.49, 0.22, 32.16], [9.85, 9.88, 30.88], [9.85, 1.6, 29.68], [9.85, 9.88, 28.55], [0.23, 0.22, 27.25], [8.51, 0.25, 26.12], [0.16, 0.23, 24.76], [9.8, 1.54, 23.33], [9.93, 9.87, 21.98], [10.0, 7.04, 21.29], [2.98, 0.22, 34.46], [5.74, 0.22, 33.34], [2.99, 0.22, 32.16], [4.36, 9.88, 30.88], [4.36, 1.6, 29.68], [4.36, 9.88, 28.55], [5.73, 0.22, 27.25], [2.98, 0.2, 26.08], [5.89, 0.23, 24.83], [4.44, 1.6, 23.62], [4.42, 9.93, 22.65], [2.98, 5.76, 20.58], [5.73, 8.51, 34.46], [8.48, 8.51, 33.34], [5.74, 8.51, 32.16], [7.11, 7.12, 30.88], [7.11, 9.88, 29.68], [7.11, 7.12, 28.55], [8.48, 8.5, 27.25], [5.77, 8.54, 26.05], [8.5, 8.67, 24.83], [7.26, 10.03, 23.3], [7.14, 7.18, 22.66], [6.83, 4.77, 21.07], [8.48, 5.74, 34.46], [0.24, 5.74, 33.34], [8.49, 5.74, 32.16], [9.85, 4.36, 30.88], [9.85, 7.12, 29.68], [9.85, 4.36, 28.55], [0.23, 5.74, 27.25], [8.46, 5.74, 26.08], [0.14, 5.77, 24.92], [9.85, 7.21, 23.62], [9.78, 4.38, 22.46], [9.97, 1.72, 20.69], [0.24, 8.51, 34.46], [2.99, 8.51, 33.34], [0.24, 8.51, 32.16], [1.61, 7.12, 30.88], [1.61, 9.88, 29.68], [1.61, 7.12, 28.55], [2.98, 8.5, 27.25], [0.24, 8.53, 26.11], [2.98, 8.54, 24.87], [1.57, 9.87, 23.51], [1.6, 7.09, 22.71], [1.52, 4.3, 21.59], [2.98, 5.74, 34.46], [5.74, 5.74, 33.34], [2.99, 5.74, 32.16], [4.36, 4.36, 30.88], [4.36, 7.12, 29.68], [4.36, 4.36, 28.55], [5.73, 5.74, 27.25], [2.98, 5.74, 26.07], [5.75, 5.74, 24.88], [4.39, 7.16, 23.56], [4.31, 4.36, 22.72], [4.28, 1.77, 21.29], [5.73, 2.98, 34.46], [8.48, 2.98, 33.34], [5.74, 2.98, 32.16], [7.11, 1.59, 30.88], [7.11, 4.36, 29.68], [7.11, 1.6, 28.55], [8.48, 2.98, 27.25], [5.75, 2.98, 26.11], [8.48, 2.9, 24.76], [7.09, 4.32, 23.52], [7.1, 1.68, 22.0], [6.69, 9.47, 20.8], [0.24, 2.98, 34.46], [2.99, 2.98, 33.34], [0.24, 2.98, 32.16], [1.61, 1.59, 30.88], [1.61, 4.36, 29.68], [1.61, 1.6, 28.55], [2.98, 2.98, 27.25], [0.18, 2.93, 26.06], [3.0, 2.88, 24.92], [1.54, 4.29, 23.82], [1.63, 1.53, 22.43], [2.03, 9.59, 21.04]], "largest_force_eV_per_A": 0.057}, "notes_on_the_results": {"warnings": ["The joined cell has rearranged, moving an atom of Si in YSi₂ by 2.0 Å, and another search could end elsewhere.", "Alone, the slab of ZrSi₂ has rearranged, moving an atom of Si by 1.4 Å. Its bare levels are that slab's, and the work is measured against it.", "The method joins the film to the table's slab again only where under 0.5 J/m² of work is left, so this joined cell is the search's own, and may not be the lowest. A lower one would have a higher work, and could have another line-up and dipole.", "The comparison with measurements had each search's own bare slabs and joined cell, so it doesn't test a work that is found this way."]}, "run_times": ["structure search with the learned potential PET-MAD and D3 (204 atoms): 316 s on 16 vCPUs (AMD EPYC).", "r²SCAN+rVV10 relaxation of a slab in our DFT code, 7 runs (96 to 204 atoms): 47 to 646 s each on 16 vCPUs (AMD EPYC, Intel Xeon).", "r²SCAN+rVV10 single point of a slab in our DFT code, 3 runs (204 atoms): 191 to 397 s each on 60 vCPUs (AMD EPYC, Intel Xeon).", "r²SCAN+rVV10 single point of a slab in our DFT code, 4 runs (96 to 108 atoms): 91 to 217 s each on 16 vCPUs (AMD EPYC, Intel Xeon).", "r²SCAN+rVV10 single point of the table's slab in our DFT code (108 atoms): 144 s on 16 vCPUs (Intel Xeon)."]}